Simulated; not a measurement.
{"material": "amorphous Ge₄₈Si₁₂Se₄₀", "nominal_atomic_percent": {"Ge": 48.0, "Se": 40.0, "Si": 12.0}, "how_its_cells_were_made": "A learned potential (a NEP) cooled 6 melts of about 100 atoms (starting temperature 1200 K) at 0.7 K/ps, under 0.3 GPa, and another, PET-MAD, annealed them. VASP, in r²SCAN+rVV10 without spin, then relaxed each glass's atoms and volume at 0 K. The melts were cooled under a load, which was chosen to bring six trial glasses near their measured densities. So fast a quench leaves more disorder than a real glass has, and the composition may really crystallise or unmix.", "cell": "Number 5 of 6. One cell's values scatter about the glass's.", "atoms_in_the_cell": {"Ge": 48, "Se": 40, "Si": 12}, "structure": {"method": "A learned potential's quench, last relaxed in r²SCAN+rVV10 by our DFT code.", "cubic_cell_side_angstrom": 13.588, "positions_angstrom": {"Ge": [[6.12, 10.13, 0.52], [5.48, 3.4, 6.07], [9.23, 11.51, 9.5], [5.21, 2.38, 2.33], [12.54, 9.95, 11.35], [8.46, 4.25, 3.66], [1.08, 0.08, 7.73], [9.28, 11.46, 13.34], [10.72, 9.46, 13.03], [11.49, 12.79, 3.95], [4.46, 9.14, 6.87], [8.04, 1.16, 8.75], [7.45, 7.85, 8.39], [10.05, 0.3, 9.85], [11.99, 0.39, 8.18], [1.9, 11.76, 11.17], [5.49, 4.95, 1.89], [6.99, 9.11, 6.25], [7.79, 3.25, 12.46], [13.53, 4.14, 0.24], [7.76, 11.11, 11.43], [0.6, 8.51, 9.91], [6.71, 4.48, 10.25], [10.82, 3.67, 2.65], [5.7, 0.59, 9.15], [0.17, 6.07, 4.41], [1.77, 2.76, 6.63], [6.9, 12.35, 5.68], [3.75, 1.59, 5.83], [1.2, 0.81, 2.33], [4.81, 2.79, 9.91], [3.35, 7.33, 2.14], [8.62, 0.42, 6.46], [4.05, 10.84, 10.31], [0.32, 2.51, 10.35], [2.48, 11.36, 1.8], [5.35, 6.93, 3.75], [7.39, 8.73, 10.82], [1.97, 5.15, 5.96], [4.88, 13.25, 7.0], [9.11, 9.89, 2.72], [8.87, 12.29, 2.13], [10.66, 13.22, 12.22], [5.74, 12.46, 10.92], [2.05, 11.04, 4.98], [3.74, 11.22, 7.93], [2.39, 3.3, 9.02], [9.45, 2.55, 5.51]], "Se": [[9.48, 6.55, 8.36], [5.85, 6.0, 8.17], [2.02, 0.47, 9.99], [12.07, 6.71, 6.0], [9.86, 9.47, 4.98], [1.21, 3.39, 2.28], [6.64, 2.13, 4.24], [10.26, 3.77, 12.07], [10.73, 12.64, 6.47], [12.67, 12.32, 11.25], [7.39, 11.13, 7.87], [11.08, 9.8, 9.22], [1.31, 11.17, 7.58], [3.94, 4.89, 4.64], [7.61, 4.85, 0.75], [3.69, 5.61, 0.45], [9.36, 7.68, 11.93], [13.52, 6.53, 0.48], [8.29, 6.23, 5.24], [2.11, 7.78, 11.71], [1.4, 3.86, 12.03], [3.69, 9.43, 0.81], [3.52, 0.87, 3.45], [13.28, 10.3, 4.55], [6.34, 12.21, 2.23], [0.26, 10.84, 0.8], [12.02, 0.89, 0.24], [2.87, 8.7, 5.14], [4.47, 2.37, 12.31], [11.58, 2.66, 7.05], [2.7, 12.9, 13.31], [12.56, 6.59, 10.32], [10.64, 6.7, 2.46], [2.2, 5.97, 8.33], [10.23, 1.43, 3.49], [8.25, 3.5, 8.58], [7.2, 8.52, 2.03], [8.2, 1.13, 0.16], [0.09, 0.32, 4.64], [5.67, 7.59, 12.03]], "Si": [[10.62, 7.62, 9.93], [4.02, 8.44, 10.66], [13.26, 9.4, 2.46], [4.05, 7.41, 8.51], [11.06, 8.85, 1.76], [11.35, 3.09, 0.33], [4.81, 0.15, 12.73], [12.99, 3.92, 3.7], [13.28, 2.44, 5.5], [6.15, 0.57, 0.97], [0.88, 7.34, 2.43], [10.24, 7.23, 4.67]]}}, "density": {"method": "The volume that VASP's r²SCAN+rVV10 gave after the learned potential's quench.", "known_error": "It was about 4% under the measured density in 32 chalcogenide glasses and films.", "g_per_cm3": 4.62}, "thermal_conductivity": {"method": "Calculated by the harmonic theory of Allen and Feldman, in r²SCAN+rVV10 without spin, by our plane-wave PAW DFT code. That relaxed the cell's atoms again at its volume, to 0.003 eV/Å, and found its force constants by perturbation theory, at 300 eV and Γ. They were interpolated to 4×4×4 wavevectors, with the long-ranged forces of the Born charges. A mode's diffusivity sums its couplings to the others by the heat flux, and we gave that sum's delta function a Gaussian's standard deviation of 0.48 meV, which is four spacings of the lower half of the modes. The modes have Bose–Einstein statistics, and the structure is frozen at every temperature. Anharmonicity, the long free paths of sound waves, any electrons' heat and a film's interfaces are left out.", "known_error": "It usually reads low, and it failed its check on changes. For about 35 chalcogenide glasses and films at room temperature, it gave a median of about 0.75 of the measured value, and 0.6 to 1.15 for eight in ten. Most bulk selenides read about 0.7, as did Ge₂Sb₂Te₅, the best-measured film, while one laboratory's films and two Te-rich glasses mostly read high. It followed the changes among bulk Ge–Ga–Se glasses, but among like tellurides it did worse than assuming none. Other temperatures are unchecked, and many such glasses soften or crystallise below 600 K.", "at_300_k_w_per_m_k": 0.22, "along_x_y_and_z_at_300_k_w_per_m_k": [0.253, 0.209, 0.197], "by_temperature_w_per_m_k": {"100 K": 0.192, "150 K": 0.208, "200 K": 0.214, "250 K": 0.218, "300 K": 0.22, "400 K": 0.222, "500 K": 0.223, "600 K": 0.223}}, "dielectric_response": {"method": "Perturbation theory in r²SCAN+rVV10 by our DFT code, on one shifted k-point, with the ions' part from the harmonic modes at Γ. One soft mode can dominate that part in a cell.", "known_error": "These weren't checked against measurements, and defect levels in a quenched cell's gap can inflate them. In 99 chalcogenide cells the electronic constant was a median 6% above that of a method in VASP, and the static one 9%. In this cell, the program warned that the k-points may be too few for this response.", "electronic_dielectric_constant": 14.5, "static_dielectric_constant": 22.4, "mean_born_charges_e": {"Ge": 1.37, "Se": -2.07, "Si": 1.44}}, "run_times": ["r²SCAN+rVV10 relaxation, perturbation theory with a field and Allen–Feldman sums in our DFT code (100 atoms): 711 s on 16 vCPUs (AMD EPYC)."]}